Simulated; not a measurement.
{"formula": "SrCuSeF", "space_group": "P4/nmm", "property": "point defect", "of": {"defect": "interstitial H"}, "method": {"name": "HSE06 supercell at one k-point, with the atoms held where r²SCAN left them after a search in PBEsol, and corrected for its size", "program": "VASP 6.6.1, with our DFT code for the band gap and the permittivities, and pydefect 0.10.1 for the correction", "known_error": "Hydrogen's levels were 0.09 eV from measured ones on average in eight semiconductors."}, "notes": ["Charges from +1 to −1 were calculated, in a supercell of 64 atoms whose images lie 11.5 Å apart. There, at one mean-value k-point, away from Γ, VASP relaxed twelve defect structures with PBEsol, and then, with r²SCAN, the best at each charge that the defect held. A relaxation stops, often at its first step in the second functional, once it is predicted to gain under 4 meV more in the first or 8 meV in the second, and that gain is counted. One that runs out of steps may have up to 50 meV left. The size correction (after Kumagai and Oba) uses a static permittivity of 11.5 to 12.7 by axis.", "Only its likeliest places were calculated, so a lower one may have been missed. Only the nearest neighbours are listed, so longer bonds may be left out.", "The remaining notes are on the crystal's structure and ground state.", "r²SCAN puts Cu's and Ag's filled d levels too high, so such a compound's gap is typically 0.6 to 1.1 eV too narrow, and can close."], "caution": "Some of these results are doubtful; see the notes after them.", "values": {"host_band_gap_eV": 2.49, "stable_charges": [1, 0, -1], "transition_levels": [{"charges": "+1/0", "above_valence_band_eV": 1.05, "below_conduction_band_eV": 1.44}, {"charges": "0/-1", "above_valence_band_eV": 1.19, "below_conduction_band_eV": 1.29}]}, "structure": {"origin_choice": 2, "cell": {"a": 4.05, "c": 8.846}, "sites": [["Sr", "2c", 0.25, 0.25, 0.3392], ["Cu", "2a", 0.75, 0.25, 0], ["Se", "2c", 0.25, 0.25, 0.8318], ["F", "2b", 0.75, 0.25, 0.5]], "relaxed_in": "r²SCAN", "starting_structure": "a calculated one from the Materials Project"}, "ground_state": {"method": "r²SCAN", "program": "our DFT code", "energy_above_hull_meV_per_atom": 0, "magnetic_order": "none"}, "notes_on_the_results": {"notes": ["VASP then ran HSE06 on three of the defect's structures and on the perfect cell, with the atoms held. Those are the states that were stable in r²SCAN or might become so, and the hybrid hasn't tested any other charge. The valence-band top is the perfect cell's highest level, moved by r²SCAN's step from its k-point to the true top, and the gap of 2.5 eV is HSE06's by our DFT code.", "As the Fermi level rises through the gap, the defect's charge goes from +1 to 0, then −1. (+1/0) lies 1.05 eV above the valence-band top and 1.44 eV below the conduction-band bottom. (0/−1) lies 1.19 eV above the valence-band top and 1.29 eV below the conduction-band bottom.", "Counting from the valence-band top, the study from r²SCAN's energies, in the same gap, has (+1/0) at 0.84 eV; (0/−1) at 1.47 eV.", "At a charge of +1, it has 1 Se at 1.51 Å. At a charge of 0, with one unpaired electron and 71% of the atoms' spin on three Cu, one H and one Se, it has 4 Cu at 1.73 to 2.32 Å and 1 Sr at 2.36 Å. At a charge of −1, it has 4 Cu at 1.78 to 2.15 Å and 1 Sr at 2.23 Å.", "The charge 0 is stable by only 0.07 eV, which is within this method's error, so it may not be stable at all. HSE06 often makes so wide a gap too narrow, by a few tenths of an eV or, in the widest, by over 2 eV, so levels may lie further from one edge or both than is given, and one just inside the true gap may be missed."]}, "run_times": {"this_property": ["Our DFT code, r²SCAN single point (8 atoms, 64 k-points): 6 s on 4 vCPUs (AMD EPYC).", "Our DFT code, HSE06 single point (8 atoms, 64 k-points): 15 s on 16 vCPUs (AMD EPYC).", "Our DFT code, r²SCAN single point with band energies (8 atoms, 128 k-points, bands at 4 k-points): 8 s on 4 vCPUs (AMD EPYC).", "Our DFT code, r²SCAN DFPT Γ-point phonons, permittivity and Born charges with their ground state (8 atoms, 100 k-points, further k-points of its own for the field's response): 36 s on 16 vCPUs (AMD EPYC).", "pydefect, finite-size charge corrections, 14 runs: 2 to 3 s each on 4 vCPUs, summing to 32 s.", "Its runs, timed or not, include those on the perfect crystal, and the semilocal search for the defect's structures."]}}